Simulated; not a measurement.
{"formula": "C5H5AgO4", "space_group": "P2_1", "property": "effective masses", "method": {"name": "r²SCAN+rVV10 without spin–orbit coupling or phonons, as the bare bands' conductivity masses, averaged over each edge's carriers at 300 K", "program": "The DFT code and BoltzTraP2 26.3.1"}, "notes": ["A carrier's mass is the harmonic mean over directions.", "The distance to the next band is the least at one k-point, among the states within 0.1 eV of the edge.", "A density-of-states mass gives the effective density of states at 300 K, and can lie under the conductivity mass where a band isn't parabolic.", "Values are capped at 50 mₑ. A heavier mass is only rough, and the interpolation's noise can make it far too light.", "Coordinates of k are in the reciprocal axes of the conventional cell.", "The remaining notes are on the crystal's structure and ground state.", "r²SCAN+rVV10 puts Cu's and Ag's filled d levels too high, so such a compound's gap is typically 0.6 to 1.1 eV too narrow, and can close."], "caution": "Some of these results are doubtful; see the notes after them.", "structure": {"cell": {"a": 9.316, "b": 5.282, "c": 12.572, "beta": 108.27}, "sites": [["Ag", "2a", 0.1643, 0, 0.2772], ["Ag", "2a", 0.3215, 0.5562, 0.2958], ["H", "2a", 0.0748, 0.269, 0.6437], ["H", "2a", 0.1095, 0.0219, 0.0543], ["H", "2a", 0.1423, 0.6879, 0.8901], ["H", "2a", 0.1607, 0.7022, 0.6624], ["H", "2a", 0.2599, 0.1507, 0.6739], ["H", "2a", 0.261, 0.37, 0.0236], ["H", "2a", 0.265, 0.8106, 0.081], ["H", "2a", 0.3284, 0.568, 0.7546], ["H", "2a", 0.3371, 0.8224, 0.5627], ["H", "2a", 0.412, 0.1911, 0.111], ["C", "2a", 0.0176, 0.0354, 0.8395], ["C", "2a", 0.1599, 0.8907, 0.9046], ["C", "2a", 0.1672, 0.2978, 0.5097], ["C", "2a", 0.1838, 0.3033, 0.6319], ["C", "2a", 0.2069, 0.9678, 0.0289], ["C", "2a", 0.2504, 0.5643, 0.6696], ["C", "2a", 0.3166, 0.1852, 0.0342], ["C", "2a", 0.3297, 0.623, 0.5821], ["C", "2a", 0.3713, 0.1404, 0.935], ["C", "2a", 0.485, 0.4995, 0.6194], ["O", "2a", 0.0334, 0.2616, 0.8161], ["O", "2a", 0.1056, 0.4149, 0.1803], ["O", "2a", 0.1018, 0.1414, 0.4407], ["O", "2a", 0.2357, 0.4992, 0.4811], ["O", "2a", 0.284, 0.9637, 0.8665], ["O", "2a", 0.409, 0.1279, 0.3162], ["O", "2a", 0.474, 0.2391, 0.9114], ["O", "2a", 0.4927, 0.273, 0.5914]], "relaxed_in": "r²SCAN+rVV10", "starting_structure": "a measured one from the Crystallography Open Database"}, "values": {"electron_mass_mₑ": 8.2, "electron_masses_by_direction_mₑ": {"along b": 5.3, "at 13° from the normal to the bc plane": 9.6, "at 13° from c": 14}, "electron_density_of_states_mass_mₑ": 5.7, "effective_density_of_conduction_states_at_300_K_per_cm3": 3.4e+20, "conduction_bottom_at": "Γ", "distance_to_the_next_conduction_band_eV": 0.01, "hole_mass_mₑ": 4.9, "hole_masses_by_direction_mₑ": {"along b": 1.6, "at 4° from a": "over 50", "at 4° from the normal to the ab plane": "over 50"}, "hole_density_of_states_mass_mₑ": 11, "effective_density_of_valence_states_at_300_K_per_cm3": 9.7e+20, "valence_top_at": "zone-boundary point k = (0, 0.5, 0)", "distance_to_the_next_valence_band_eV": 0.0}, "ground_state": {"method": "r²SCAN+rVV10", "program": "dft", "energy_above_hull_meV_per_atom": 205, "magnetic_order": "none"}, "notes_on_the_results": {"notes": ["Holes, whose edge lies at the zone-boundary point k = (0, 0.5, 0): 1.64 mₑ along b, 1600 at 4° from a and 12000 at 4° from the normal to the ab plane, with a harmonic mean of 4.92. Their density-of-states mass, with all bands and valleys, is 11.4 mₑ. Two bands meet at the edge, to within 5 meV.", "The remaining notes are on the crystal's structure and ground state.", "Its volume ends 7% smaller than in the measured structure from which it began. The calculation leaves out thermal and zero-point expansion."], "on_the_method": {"known_error": "We have no test on bands as narrow as its electrons' and holes', whose masses depend strongly on the functional, and whose real carriers often hop as small polarons."}}, "run_times": {"this_property": ["r²SCAN+rVV10 single point with band energies, 4 runs (60 atoms, 18 k-points): from 24 s (bands at 33 k-points) to 3.6 min (bands at 320 k-points) on 16 vCPUs (AMD EPYC), summing to 9.6 min.", "BoltzTraP2, band interpolation and Boltzmann transport (60 atoms, 6 bands, 219 irreducible k-points): 3 s on 4 vCPUs (AMD EPYC).", "Together these used 2.6 vCPU-hours."]}}